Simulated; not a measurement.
{"formula": "Ge4As2Te7", "space_group": "R-3m", "property": "band gap under pressure", "method": {"name": "r²SCAN+rVV10, from cells of slightly less and more volume with the shape and atoms relaxed, at 0 K", "program": "dft", "known_error": "In our tests of r²SCAN on nine mostly stiff crystals without moments, the gap's dE/d ln V was on average 1.0 eV from the measured one and its dE/dP 7 meV per GPa, though a soft crystal's error per GPa can be many times that."}, "notes": ["Its molecules, chains or layers are only weakly bound to one another, so the modulus, and any slope per GPa, is rough.", "The remaining notes are on the crystal's structure and ground state.", "With spin–orbit coupling a gap in r²SCAN+rVV10 is usually too narrow, so it needn't be nearer the real one than the gap without."], "caution": "Some of these results are doubtful; see the notes after them.", "structure": {"cell": {"a": 4.141, "c": 71.065}, "sites": [["Ge", "6c", 0, 0, 0.0737], ["Ge", "6c", 0, 0, 0.3088], ["As", "6c", 0, 0, 0.4569], ["Te", "3a", 0, 0, 0], ["Te", "6c", 0, 0, 0.145], ["Te", "6c", 0, 0, 0.2358], ["Te", "6c", 0, 0, 0.3822]], "relaxed_in": "r²SCAN+rVV10", "starting_structure": "a calculated one from the Materials Project"}, "values": {"gap_slope_with_pressure_meV_per_GPa": -55.2, "gap_slope_with_log_volume_eV": 2.16, "least_direct_gap_slope_with_log_volume_eV": 4.74, "hydrostatic_bulk_modulus_GPa": 39.2}, "ground_state": {"method": "r²SCAN+rVV10", "program": "dft", "energy_above_hull_meV_per_atom": 38, "band_gap_eV": 0.14, "band_gap_with_spin_orbit_eV": 0.0, "magnetic_order": "none"}, "notes_on_the_results": {"notes": ["With 1% less and more volume (steps of 0.01 in ln V), and the shape and atoms relaxed, the pressure changes by +0.41 and −0.37 GPa, which is a bulk modulus of 39.2 GPa. Each 1% of volume changes a by 0.20% and c by 0.61%.", "The r²SCAN+rVV10 gap changes by −22 meV when squeezed and by +21 meV when stretched, so dE/d ln V is 2.16 eV and dE/dP is −55.2 meV per GPa.", "The least direct gap changes by −49 meV when squeezed and by +46 meV when stretched, so its dE/d ln V is 4.74 eV and its dE/dP is −121.0 meV per GPa.", "Its elastic constants didn't settle whether the structure is mechanically stable, and these results are for it with its symmetry kept.", "Spin–orbit coupling closes the gap in r²SCAN+rVV10, so these values, which leave it out, may be far off.", "The remaining notes are on the crystal's structure and ground state.", "In r²SCAN+rVV10, a gap as narrow as this crystal's is often half the real one, or less."]}, "run_times": {"this_property": ["r²SCAN+rVV10 relaxation in a fixed cell, 7 runs (13 atoms, 169 k-points): from 13 s (1 step) to 62 s (3 steps) on 16 vCPUs, summing to 3.9 min.", "r²SCAN+rVV10 single point with band energies, 3 runs (13 atoms, 64 k-points, bands at 50 k-points): 9 to 10 s each on 16 vCPUs (AMD EPYC), summing to 28 s.", "Together these used 69 vCPU-minutes."]}}